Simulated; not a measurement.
{"formula": "Sc3SbO7", "space_group": "Cmcm", "property": "electric field gradients and quadrupole couplings", "method": {"name": "r²SCAN", "program": "dft", "known_error": "In our tests on 74 crystals, 83 quadrupole couplings of various elements lay typically 10% from the measured ones, and within 25% four times in five, though small ones can be far off."}, "notes": ["The gradients are for atoms at rest. Vzz is the tensor's principal value of largest size. A coupling is the size of eQVzz/h, for the isotope's tabulated quadrupole moment Q (Stone, IAEA, INDC(NDS)-0833, 2021). A site's number counts its element's sites in the structure's order.", "Spin–orbit coupling is left out, which can move the gradients at and beside Sb. In our tests it moved some heavy elements' by next to nothing, and Bi's in Bi₂Se₃ by over half.", "The remaining notes are on the crystal's structure and ground state.", "The gap in r²SCAN is typically 20 to 30% too narrow, by our tests."], "caution": "Some of these results are doubtful; see the notes after them.", "values": {"sites": {"Sc1": {"Vzz_1e21_V_per_m2": -4.32, "asymmetry": 0.99, "isotope": "45Sc", "quadrupole_coupling_size_MHz": 23.0, "highest_NQR_line_MHz": 4.41}, "Sc2": {"Vzz_1e21_V_per_m2": -3.34, "asymmetry": 0.6, "isotope": "45Sc", "quadrupole_coupling_size_MHz": 17.8, "highest_NQR_line_MHz": 3.66}, "Sb": {"Vzz_1e21_V_per_m2": 13.3, "asymmetry": 0.3, "Vzz_axis": "along c", "isotope": "121Sb", "quadrupole_coupling_size_MHz": 174, "highest_NQR_line_MHz": 51.3}, "O1": {"Vzz_1e21_V_per_m2": -3.2, "asymmetry": 0.46, "isotope": "17O", "quadrupole_coupling_size_MHz": 1.98, "highest_NQR_line_MHz": 0.572}, "O2": {"Vzz_1e21_V_per_m2": -5.92, "asymmetry": 0.62, "isotope": "17O", "quadrupole_coupling_size_MHz": 3.67, "highest_NQR_line_MHz": 1.03}, "O3": {"Vzz_1e21_V_per_m2": 0.33, "asymmetry": 0.3, "isotope": "17O", "quadrupole_coupling_size_MHz": 0.206, "highest_NQR_line_MHz": 0.061}, "O4": {"Vzz_1e21_V_per_m2": 6.82, "asymmetry": 0.31, "isotope": "17O", "quadrupole_coupling_size_MHz": 4.22, "highest_NQR_line_MHz": 1.24}}}, "structure": {"cell": {"a": 7.085, "b": 9.989, "c": 7.111}, "sites": [["Sc", "4a", 0, 0, 0], ["Sc", "8g", 0.2328, 0.2635, 0.25], ["Sb", "4b", 0, 0.5, 0], ["O", "4c", 0, 0.1424, 0.25], ["O", "4c", 0, 0.419, 0.25], ["O", "4c", 0, 0.8712, 0.25], ["O", "16h", 0.2047, 0.3725, 0.5353]], "relaxed_in": "r²SCAN", "starting_structure": "a guess, made by putting other elements into another crystal's structure, and relaxing or resizing it with learned potentials"}, "ground_state": {"method": "r²SCAN", "program": "dft", "energy_above_hull_meV_per_atom": 59, "magnetic_order": "none"}, "notes_on_the_results": {"notes": ["By Löwdin's projections, Sb's p orbital along the axis of Vzz holds 0.58 electrons, and the two across it 0.60 each on average. These counts move charge from anions to cations, so they compare only between sites with like neighbours, and to about 0.03 electron. In our tests an imbalance of under 0.2 electron followed the gradient poorly.", "Where the asymmetry is near 1, Vzz's sign and axis say little."]}, "run_times": {"this_property": ["r²SCAN single point with electric field gradients (22 atoms, 144 k-points): 21 s on 4 vCPUs (AMD EPYC).", "r²SCAN single point (22 atoms, 144 k-points): 32 s on 4 vCPUs (AMD EPYC).", "Together these used 3.5 vCPU-minutes."]}}